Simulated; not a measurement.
{"material": "Pmmn Cu₃Al(100) on I4/mcm TiSb₂(101)", "family": "joints between two conductors", "design": {"substrate": "TiSb2", "film": "Cu3Al", "fit": 1}, "method": "One abrupt interface between two stoichiometric slabs in vacuum, at 0 K, with the film strained to the substrate. Indices are on the axes of each space group's standard setting. Each crystal was relaxed beforehand in r²SCAN+rVV10 in VASP. The learned potential PET-MAD ranked its faces and endings, and with D3 chose the arrangement, and but for magnetic metals and some other magnets set the film's thinning and inner displacements and each slab's far face, which DFT holds as they are. r²SCAN+rVV10 in our DFT code (PAW, 480 eV, dipole correction) relaxed up to 6 Å on each side of the interface, and the same atoms of each slab alone, for up to three pairs of endings. The values are those of the pair with the highest work of separation less the cost of its two cuts, which is the potential's less what the bare slabs gain in DFT.", "check_against_measurements": {"summary": "The works were compared with published values for 30 pairs. The 6 pairs of solid elements, whose values rest on estimated surface energies, were 0.27 J/m² off (root mean square), but the 24 of a metal on a carbide, nitride or boride, mostly measured as liquid drops and then raised by 28% (the median by which the solid metals' calculated surface energies exceed their liquids' measured surface tensions), were 1.3 J/m² too high on average, and their differences hardly beat predicting none (1.15 against 1.26 J/m²). The work functions of 41 faces, nearly all of elements, were 0.31 eV off, and 0.11 eV too low on average. Works between other compounds, and the distance, are unchecked. About a fifth of the library was added after this comparison: most of its magnets, ordered alloys and semimetals, every crystal of over 24 atoms, and those with Pr, Nd or a noble gas.", "properties": {"work of separation": {"bar": "missed, with an error in a change of 1.18 J/m², against a bar of 0.45 and 1.44 for predicting no change", "least_change_taken_as_resolved": "1.45 J/m²"}, "contact potential": {"bar": "missed, with an error in a change of 0.41 eV, against a bar of 0.30 and 0.82 for predicting no change", "least_change_taken_as_resolved": "0.45 eV"}}}, "warnings": ["Nothing tests how far the two crystals would react in time, or whether this interface could be grown. Other faces, endings or oxygen contents can give very different values."], "substrate": {"formula": "TiSb2", "space_group": "I4/mcm", "lattice_lengths_A": [6.677, 6.677, 5.785], "face": "(101)", "cells_in_the_ending": 1, "outer_planes_before_relaxing": "Sb, Ti at 0.4 Å, Sb at 0.9 Å, Sb at 2.2 Å", "on_the_relaxed_bare_face": "each element's outermost atom lies at a depth of 0.0 Å for Sb and 0.5 Å for Ti", "bare_work_function_eV": 4.32}, "film": {"formula": "Cu3Al", "space_group": "Pmmn", "lattice_lengths_A": [4.175, 5.096, 4.498], "face": "(100)", "cells_in_the_ending": 1, "outer_planes_before_relaxing": "Cu₃Al, Cu₃Al at 2.1 Å", "on_the_relaxed_bare_face": "each element's outermost atom lies at a depth of 0.0 Å for Al and 0.1 Å for Cu", "note": "The lattice lengths are the unstrained crystal's, and the bare levels the strained film's.", "bare_work_function_eV": 4.96}, "fit": "4 cells of Cu₃Al(100) on 3 of TiSb₂(101), with [001] along [10-1], in 88.5 Å² and 150 atoms; the film is strained by −1.7% and −1.8% in the plane and +1.0% along its normal", "values": {"work_of_separation_J_per_m2": 1.9, "shortest_distance_across_A": 2.44, "contact_potential_eV": 0.64}, "standard_errors": {}, "definitions": {"work_of_separation_J_per_m2": "The energy to part the interface into two relaxed slabs, with the film still strained.", "shortest_distance_across_A": "The shortest distance between an atom of the substrate and one of the film.", "contact_potential_eV": "The film's work function less the substrate's, on the bare faces that join."}, "search": ["the learned potential PET-MAD, with D3's dispersion, relaxed 32 placings, and has a work of separation of 2.34 J/m² for this one", "TiSb₂ ends, before relaxing and in one cell of its face, in Sb, Ti at 0.4 Å, Sb at 0.9 Å, Sb at 2.2 Å", "Cu₃Al ends, before relaxing and in one cell of its face, in Cu₃Al, Cu₃Al at 2.1 Å"], "other_endings": [], "bonding": "shortest distance across 2.44 Å (Cu–Sb, the film's atom first); contacts within 1.17 times their covalent radii and 0.7 Å of both atoms' shortest: Cu–Sb 13.6 per nm² at 2.44–2.98 Å, Cu–Ti 7.9 per nm² at 2.63–3.13 Å, Al–Sb 2.3 per nm² at 2.80–2.94 Å, Al–Ti 2.3 per nm² at 2.81–2.85 Å", "structure": {"cell_A": [[7.048, 5.327, 0.0], [-9.563, 5.327, 0.0], [0.0, 0.0, 38.4]], "symbols": "Sb Ti Sb Sb Ti Sb Sb Ti Sb Sb Ti Sb Sb Ti Sb Sb Ti Sb Sb Ti Sb Sb Ti Sb Sb Ti Sb Sb Ti Sb Sb Ti Sb Sb Ti Sb Sb Ti Sb Sb Ti Sb Sb Ti Sb Sb Ti Sb Sb Ti Sb Sb Ti Sb Cu Cu Cu Al Cu Cu Cu Al Cu Cu Cu Al Cu Cu Cu Al Cu Cu Cu Al Cu Cu Cu Al Cu Cu Cu Al Cu Cu Cu Al Cu Cu Cu Al Cu Cu Cu Al Cu Cu Cu Al Cu Cu Cu Al Cu Cu Cu Al Cu Cu Cu Al Cu Cu Cu Al Cu Cu Cu Al Cu Cu Cu Al Cu Cu Cu Al Cu Cu Cu Al Cu Cu Cu Al Cu Cu Cu Al Cu Cu Cu Al Cu Cu Cu Al Cu Cu Cu Al", "substrate_atoms": 54, "positions_from_the_learned_potential_A": [[0.06, 5.63, 7.08], [-2.78, 6.15, 7.58], [-1.42, 8.7, 7.73], [1.23, 8.11, 9.03], [-4.26, 5.17, 9.69], [-1.49, 5.93, 10.09], [-1.5, 8.5, 11.39], [-5.78, 3.99, 11.8], [1.3, 6.44, 12.25], [-1.79, 5.74, 13.58], [-0.26, 8.18, 13.99], [-4.52, 3.67, 14.43], [1.0, 6.21, 15.74], [-1.79, 7.03, 16.15], [-7.32, 4.12, 16.62], [-4.79, 3.49, 17.89], [-3.3, 5.92, 18.32], [-0.51, 6.75, 18.61], [-5.48, 5.63, 7.08], [-8.32, 6.15, 7.58], [2.61, 3.37, 7.73], [-4.31, 8.11, 9.03], [6.82, 5.17, 9.69], [-7.03, 5.93, 10.09], [2.53, 3.17, 11.39], [-4.27, 9.31, 11.8], [-4.24, 6.44, 12.25], [-7.33, 5.74, 13.58], [3.77, 2.86, 14.02], [-3.03, 8.99, 14.43], [-4.52, 6.25, 15.74], [2.23, 1.7, 16.16], [3.77, 4.11, 16.74], [-3.31, 8.78, 18.18], [0.69, 0.55, 18.32], [-6.11, 6.53, 18.66], [5.6, 5.63, 7.08], [2.75, 6.15, 7.58], [-2.93, 3.37, 7.73], [-0.28, 2.78, 9.03], [1.28, 5.17, 9.69], [4.05, 5.93, 10.09], [-3.01, 3.17, 11.39], [-0.25, 3.99, 11.8], [-0.21, 1.11, 12.25], [3.74, 5.74, 13.58], [-1.76, 2.86, 14.02], [1.0, 3.66, 14.44], [-0.52, 0.89, 15.75], [3.73, 7.01, 16.13], [-1.72, 4.11, 16.69], [0.81, 3.44, 18.14], [2.2, 5.91, 18.36], [-2.13, 1.52, 18.63], [0.51, 7.54, 31.21], [1.01, 3.21, 31.22], [-0.5, 5.21, 31.22], [2.02, 5.54, 31.32], [-0.35, 3.76, 29.11], [2.17, 4.1, 29.12], [0.67, 6.08, 29.12], [-1.85, 5.76, 29.12], [0.51, 7.54, 27.03], [1.02, 3.22, 27.03], [-0.5, 5.22, 27.03], [2.01, 5.54, 27.03], [-0.34, 3.76, 24.92], [2.17, 4.1, 24.94], [0.66, 6.09, 24.94], [-1.85, 5.76, 24.93], [0.51, 7.54, 22.85], [1.03, 3.23, 22.82], [-0.5, 5.22, 22.83], [2.03, 5.55, 22.84], [-0.31, 3.75, 20.7], [2.19, 4.12, 20.64], [0.7, 6.06, 20.79], [-1.91, 5.72, 20.8], [3.53, 3.55, 31.21], [-5.53, 4.54, 31.22], [-7.04, 6.54, 31.22], [-4.52, 6.88, 31.32], [-6.89, 5.09, 29.11], [-4.38, 5.43, 29.12], [-5.88, 7.41, 29.12], [1.17, 1.77, 29.12], [3.53, 3.55, 27.03], [-5.53, 4.55, 27.03], [-7.04, 6.55, 27.03], [-4.53, 6.88, 27.03], [-6.89, 5.08, 24.94], [-4.38, 5.42, 24.93], [-5.88, 7.42, 24.96], [1.18, 1.78, 24.95], [3.52, 3.56, 22.88], [-5.54, 4.54, 22.78], [-7.03, 6.54, 22.89], [-4.51, 6.87, 22.87], [-6.94, 5.06, 20.68], [-4.41, 5.4, 20.72], [-5.86, 7.49, 20.92], [1.22, 1.75, 20.8], [-3.01, 4.88, 31.21], [4.54, 5.87, 31.22], [-4.02, 2.55, 31.22], [-1.5, 2.88, 31.32], [3.17, 6.42, 29.11], [-1.36, 1.44, 29.12], [-2.86, 3.42, 29.12], [-5.38, 3.1, 29.12], [-3.01, 4.88, 27.03], [4.54, 5.88, 27.03], [-4.02, 2.55, 27.03], [-1.51, 2.88, 27.03], [3.18, 6.43, 24.94], [-1.36, 1.44, 24.96], [-2.87, 3.42, 24.93], [-5.37, 3.1, 24.91], [-3.04, 4.86, 22.86], [4.54, 5.88, 22.87], [-4.01, 2.56, 22.79], [-1.52, 2.9, 22.84], [3.21, 6.42, 20.74], [-1.25, 1.42, 20.9], [-2.84, 3.43, 20.56], [-5.39, 3.05, 20.66], [0.01, 0.88, 31.21], [-2.01, 7.21, 31.22], [-3.52, 9.21, 31.22], [-1.0, 9.54, 31.32], [-3.37, 7.75, 29.11], [-0.85, 8.09, 29.12], [-2.35, 10.08, 29.12], [4.69, 4.43, 29.12], [0.0, 0.88, 27.03], [-2.0, 7.21, 27.03], [-3.52, 9.21, 27.03], [-1.01, 9.54, 27.03], [-3.36, 7.76, 24.93], [-0.85, 8.08, 24.93], [-2.36, 10.08, 24.94], [4.7, 4.43, 24.93], [0.02, 0.88, 22.91], [-2.01, 7.21, 22.83], [-3.51, 9.21, 22.79], [-1.01, 9.54, 22.84], [-3.38, 7.74, 20.65], [-0.86, 8.11, 20.79], [-2.37, 10.05, 20.68], [4.66, 4.44, 20.71]], "relaxed_positions_A": [[0.06, 5.63, 7.08], [-2.78, 6.15, 7.58], [-1.42, 8.7, 7.73], [1.23, 8.11, 9.03], [-4.26, 5.17, 9.69], [-1.49, 5.93, 10.09], [-1.5, 8.5, 11.39], [-5.78, 3.99, 11.8], [1.3, 6.44, 12.25], [-1.79, 5.74, 13.58], [-0.25, 8.19, 13.98], [-4.51, 3.68, 14.42], [1.04, 6.24, 15.72], [-1.74, 7.05, 16.14], [-7.26, 4.15, 16.6], [-4.74, 3.5, 17.85], [-3.24, 5.92, 18.31], [-0.5, 6.77, 18.64], [-5.48, 5.63, 7.08], [-8.32, 6.15, 7.58], [2.61, 3.37, 7.73], [-4.31, 8.11, 9.03], [6.82, 5.17, 9.69], [-7.03, 5.93, 10.09], [2.53, 3.17, 11.39], [-4.27, 9.31, 11.8], [-4.24, 6.44, 12.25], [-7.33, 5.74, 13.58], [3.79, 2.87, 14.01], [-3.02, 9.01, 14.43], [-4.49, 6.26, 15.71], [2.29, 1.72, 16.15], [3.84, 4.13, 16.74], [-3.24, 8.8, 18.15], [0.77, 0.59, 18.33], [-6.04, 6.56, 18.69], [5.6, 5.63, 7.08], [2.75, 6.15, 7.58], [-2.93, 3.37, 7.73], [-0.28, 2.78, 9.03], [1.28, 5.17, 9.69], [4.05, 5.93, 10.09], [-3.01, 3.17, 11.39], [-0.25, 3.99, 11.8], [-0.21, 1.11, 12.25], [3.74, 5.74, 13.58], [-1.75, 2.86, 14.0], [1.02, 3.67, 14.44], [-0.48, 0.9, 15.74], [3.79, 7.03, 16.12], [-1.65, 4.13, 16.65], [0.88, 3.47, 18.08], [2.23, 5.99, 18.38], [-2.11, 1.62, 18.67], [0.52, 7.54, 31.29], [1.02, 3.21, 31.3], [-0.49, 5.21, 31.3], [2.03, 5.54, 31.4], [-0.34, 3.75, 29.19], [2.18, 4.1, 29.2], [0.68, 6.08, 29.2], [-1.84, 5.76, 29.2], [0.52, 7.54, 27.11], [1.02, 3.21, 27.11], [-0.49, 5.21, 27.11], [2.02, 5.54, 27.11], [-0.34, 3.78, 24.99], [2.15, 4.1, 25.01], [0.65, 6.09, 24.99], [-1.86, 5.76, 24.99], [0.51, 7.53, 22.9], [1.05, 3.22, 22.86], [-0.49, 5.22, 22.86], [2.04, 5.54, 22.89], [-0.32, 3.76, 20.75], [2.18, 4.12, 20.64], [0.71, 6.07, 20.82], [-1.92, 5.74, 20.82], [3.54, 3.54, 31.29], [-5.52, 4.54, 31.3], [-7.03, 6.54, 31.3], [-4.52, 6.87, 31.4], [-6.88, 5.08, 29.19], [-4.37, 5.43, 29.2], [-5.87, 7.41, 29.2], [1.18, 1.76, 29.2], [3.54, 3.54, 27.11], [-5.52, 4.55, 27.11], [-7.03, 6.54, 27.11], [-4.52, 6.87, 27.11], [-6.89, 5.09, 25.01], [-4.4, 5.42, 24.98], [-5.89, 7.41, 25.02], [1.16, 1.78, 25.02], [3.52, 3.55, 22.96], [-5.53, 4.54, 22.81], [-7.03, 6.53, 22.94], [-4.49, 6.86, 22.92], [-6.93, 5.07, 20.7], [-4.41, 5.42, 20.72], [-5.87, 7.51, 20.98], [1.22, 1.75, 20.85], [-3.0, 4.87, 31.29], [4.55, 5.87, 31.3], [-4.01, 2.54, 31.3], [-1.5, 2.88, 31.4], [3.18, 6.42, 29.19], [-1.35, 1.43, 29.2], [-2.85, 3.41, 29.2], [-5.37, 3.09, 29.2], [-3.01, 4.88, 27.11], [4.55, 5.88, 27.11], [-4.01, 2.55, 27.11], [-1.5, 2.88, 27.11], [3.18, 6.44, 25.01], [-1.38, 1.44, 25.02], [-2.88, 3.42, 25.01], [-5.39, 3.1, 24.98], [-3.03, 4.84, 22.89], [4.55, 5.87, 22.92], [-4.0, 2.56, 22.86], [-1.5, 2.9, 22.92], [3.21, 6.43, 20.78], [-1.25, 1.43, 20.96], [-2.83, 3.44, 20.64], [-5.37, 3.06, 20.68], [0.01, 0.88, 31.29], [-2.0, 7.2, 31.3], [-3.51, 9.2, 31.3], [-0.99, 9.54, 31.4], [-3.36, 7.75, 29.19], [-0.84, 8.09, 29.2], [-2.34, 10.07, 29.2], [4.7, 4.43, 29.2], [0.01, 0.88, 27.11], [-2.0, 7.21, 27.11], [-3.51, 9.21, 27.11], [-1.0, 9.54, 27.11], [-3.36, 7.76, 25.0], [-0.87, 8.09, 25.0], [-2.36, 10.08, 24.99], [4.69, 4.43, 25.01], [0.02, 0.88, 22.96], [-1.99, 7.21, 22.88], [-3.51, 9.2, 22.83], [-0.99, 9.54, 22.88], [-3.39, 7.77, 20.66], [-0.86, 8.14, 20.81], [-2.38, 10.08, 20.69], [4.64, 4.46, 20.75]], "largest_force_eV_per_A": 0.024}, "run_times": ["structure search with the learned potential PET-MAD and D3 (150 atoms): 172 s on 16 vCPUs (Intel Xeon).", "r²SCAN+rVV10 relaxation of a slab in our DFT code, 3 runs (54 to 150 atoms): 54 to 518 s each on 16 vCPUs (AMD EPYC).", "r²SCAN+rVV10 single point of a slab in our DFT code, 3 runs (54 to 150 atoms): 38 to 593 s each on 16 vCPUs (AMD EPYC, Intel Xeon)."]}